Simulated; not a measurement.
{"formula": "Zn2AlTe4", "space_group": "P-42m", "property": "electric field gradients and quadrupole couplings", "method": {"name": "r²SCAN+rVV10", "program": "dft", "known_error": "In our tests on 74 crystals, 83 quadrupole couplings of various elements lay typically 10% from the measured ones, and within 25% four times in five, though small ones can be far off."}, "notes": ["The gradients are for atoms at rest. Vzz is the tensor's principal value of largest size. A coupling is the size of eQVzz/h, for the isotope's tabulated quadrupole moment Q (Stone, IAEA, INDC(NDS)-0833, 2021).", "Spin–orbit coupling is left out, which can move the gradients at and beside Te. In our tests it moved some heavy elements' by next to nothing, and Bi's in Bi₂Se₃ by over half."], "caution": "Some of these results are doubtful; see the notes after them.", "structure": {"cell": {"a": 6.03, "c": 5.709}, "sites": [["Zn", "2e", 0.5, 0, 0], ["Al", "1b", 0.5, 0.5, 0.5], ["Te", "4n", 0.2354, 0.2354, 0.2682]], "relaxed_in": "r²SCAN+rVV10", "starting_structure": "a calculated one from the Alexandria database"}, "values": {"sites": {"Zn": {"Vzz_1e21_V_per_m2": -0.63, "asymmetry": 0.23, "isotope": "67Zn", "quadrupole_coupling_size_MHz": 1.85, "highest_NQR_line_MHz": 0.549}, "Al": {"Vzz_1e21_V_per_m2": 0.37, "asymmetry": 0.0, "Vzz_axis": "along c", "isotope": "27Al", "quadrupole_coupling_size_MHz": 1.31, "highest_NQR_line_MHz": 0.394}, "Te": {"Vzz_1e21_V_per_m2": -9.97, "asymmetry": 0.71}}}, "ground_state": {"method": "r²SCAN+rVV10", "program": "dft", "energy_above_hull_meV_per_atom": 102, "magnetic_order": "none"}, "notes_on_the_results": {"notes": ["By Löwdin's projections, Al's p orbital along the axis of Vzz holds 0.63 electrons, and the two across it 0.62 each on average. These counts move charge from anions to cations, so they compare only between sites with like neighbours, and to about 0.03 electron. In our tests an imbalance of under 0.2 electron followed the gradient poorly.", "At Zn and Te, a coarser mesh of k-points may change the gradient by up to a quarter, or by 0.04 × 10²¹ V/m² where it is small."]}, "run_times": {"this_property": ["r²SCAN+rVV10 single point with electric field gradients, 2 runs (7 atoms): 9 s (896 k-points) and 14 s (1,936 k-points) on 16 vCPUs (AMD EPYC).", "r²SCAN+rVV10 single point (7 atoms, 384 k-points): 31 s on 4 vCPUs (Intel Xeon).", "Together these used 8.2 vCPU-minutes."]}}